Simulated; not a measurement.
{"formula": "NiSeO2", "space_group": "Pm", "property": "magnetic ground state among collinear orders", "method": {"name": "r²SCAN+U (U = 2.4 eV on Ni)", "program": "dft", "known_error": "On oxides and halides with a U in our tests, it told rightly whether a magnet has a net moment or is an antiferromagnet in 158 of 184, missed measured ordered moments by 0.3 μB on average, and gave an order to 10 of 11 that really have none. Its competing phases and elements may have used one too. Put on one zero, their energies agreed within 0.13 meV per atom in nine of ten, but about one magnetic run in fifty ended in another state."}, "notes": ["The moments are spins alone, and a site's is that within a sphere whose radius is about 0.4 of its atom's shortest bond.", "A label such as Ni1 counts that element's sites, in the structure's order."], "caution": "Some of these results are doubtful; see the notes after them.", "values": {"magnetic_order": "antiferromagnetic", "kind_of_order_is_decided_in_this_method": true, "net_moment_μB_per_formula_unit": 0.0, "site_moments_μB": {"Ni1": [1.65, -1.65], "Ni2": [1.35, -1.35], "Se1": [0.04, -0.04], "O1": [0.18, -0.18], "O2": [0.04, -0.04], "O3": [0.07, -0.07], "O4": [0.03, -0.03]}, "list_of_orders": [{"order": "the ground state's order (spins opposed in none of the Ni1–Ni2 pairs at 3.00 Å, none at 4.75 Å and all at 5.07 Å)", "energy_meV_per_magnetic_atom": -9.2}, {"order": "parallel spins", "energy_meV_per_magnetic_atom": 0}, {"order": "spins opposed in all of the Ni1–Ni2 pairs at 3.00 Å, none at 4.75 Å and none at 5.07 Å", "energy_meV_per_magnetic_atom": 4.0}, {"order": "spins opposed in all of the Ni1–Ni2 pairs at 3.00 Å, none at 4.75 Å and all at 5.07 Å", "energy_meV_per_magnetic_atom": 4.0}]}, "structure": {"cell": {"a": 5.593, "b": 3.027, "c": 6.754, "beta": 110.89}, "sites": [["Ni", "1a", 0, 0, 0], ["Ni", "1b", 0.3822, 0.5, 0.3575], ["Se", "1a", 0.753, 0, 0.4288], ["Se", "1b", 0.4285, 0.5, 0.8339], ["O", "1a", 0.1626, 0, 0.3117], ["O", "1a", 0.9429, 0, 0.6882], ["O", "1b", 0.281, 0.5, 0.0241], ["O", "1b", 0.7481, 0.5, 0.9881]], "relaxed_in": "r²SCAN+U (U = 2.4 eV on Ni)", "starting_structure": "a calculated one from the Alexandria database"}, "ground_state": {"method": "r²SCAN+U", "program": "dft", "energy_above_hull_meV_per_atom": 328}, "notes_on_the_results": {"notes": ["By their coarse meshes of k-points, the list's energies can be several meV off.", "Spins are parallel out to 4.73 Å, and opposed in all of the Ni1–Ni2 pairs at 5.10 Å and in none at 5.23 Å. The spins form alternating (1 0 −1) layers, 5.0 Å apart.", "This is the lowest state found from 13 collinear starts. The list's distances and energies, per Ni, are from rougher runs with fewer k-points, on the structure relaxed from parallel spins. With the two compared states relaxed and with the full k-points, this state lies 6.5 meV per Ni below parallel spins. The list leaves out further states, from +4.4 up.", "The electrons with a U may settle in several states, and this is the lowest that a search found in this cell.", "The crystal comes out as a metal with its U, which suits insulators: a U favours moments, and an order of charges or orbitals that would open a gap can be missed."]}}